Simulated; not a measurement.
{"material": "amorphous Sc₀.₆Tm₀.₄O₁.₀₉N₀.₂₇ on GaN", "family": "amorphous insulators on GaN and silicon carbide", "design": {"channel": "GaN", "host": "Sc", "guest": "Tm", "share": 0.4, "nitrogen": 0.2}, "what": "one periodic stack of amorphous Sc₀.₆Tm₀.₄O₁.₀₉N₀.₂₇ and GaN(0001), with two interfaces", "formula": "Ga120Sc28Tm19H18N135O57", "method": "Quenched from the melt with the learned potential PET-MAD, and partly relaxed in r²SCAN (our DFT code) with the channel's inner planes held. The barriers use this stack's line-up, HSE06 edges for the channel, and dielectric-dependent PBE0 edges for the vibrating glass. The channel is two mirrored halves, whose backs are capped with hydrogen and face each other across a gap.", "check_against_measurements": {"summary": "Barriers for holes were compared with 18 photoemission values from three groups, mostly of simple oxides on GaN. A change of insulator within one group's values was 0.63 eV off, against 1.03 eV for predicting no change, but among the metal oxides alone it was hardly better than predicting no change. Barriers for electrons failed the same check (1.6 eV off, no better than no change), and oxynitrides, the interface's own dipole and the other properties are unchecked.", "properties": {"barrier for holes": {"bar": "missed, with an error in a change of 0.63 eV, where 0.5 was allowed and predicting no change gives 1.03", "least_change_taken_as_resolved": "0.65 eV"}}, "failed": {"barrier for electrons": "an error in a change of 1.63 eV, against a bar of 0.50 and 1.60 for predicting no change"}}, "known_limit": "Against 12 measured cases on GaN and SiC, ten of this method's conduction edges were within about 0.8 eV, as often high as low. MgO's was about 3 eV too low, and that of an oxide of Al and Ti 1.5 eV too high. So a change in the barrier for electrons between insulators was no better than predicting none. Where our DFT code holds a lanthanide's 4f shell in the core, it uses pslibrary's PAW files with an added f projector. That projector was set by agreement with VASP, so a repeat in VASP isn't wholly independent.", "caveats": ["The learned potential treated Tm as Lu. DFT has Tm with its 4f shell in the core, so the edges leave out any 4f levels.", "By our own rule, a cell is partly crystallised if its cations' strongest Bragg peak is over half a perfect crystal's. Glassy ones have 0.15 to 0.4 of it, and some lie between.", "The hybrid's gaps of these glasses can miss those of real films by about 2 eV either way. Silica's is 9.9 eV against a measured 8.9 (Afanas'ev and Stesmans, 2000), and MgO's barriers on GaN are 2.3 eV for holes and 0.1 for electrons, against a measured 1.2 and 2.8 (Supardan and colleagues, 2019)."], "quench_ps": 13.8, "partly_crystallised": false, "strongest_bragg_peak_of_the_cations": 0.266, "barriers_ev": {"electrons": 2.103, "holes": -0.894}, "r2scan_gap_at_one_k_point_ev": 0.694, "largest_force_left_ev_angstrom": 0.065, "structure_from_learned_potential": {"lattice_angstrom": [[9.567, 5.524, 0.0], [-9.567, 5.524, 0.0], [0.0, 0.0, 47.447]], "sites_fractional": [["Ga", 0.997, 0.4995, 0.5919], ["Ga", 0.1629, 0.8317, 0.5913], ["Ga", 0.9965, 0.9991, 0.5922], ["Ga", 0.1647, 0.3332, 0.5833], ["Ga", 0.3311, 0.6703, 0.5909], ["Ga", 0.3348, 0.1669, 0.5917], ["Ga", 0.4995, 0.497, 0.5919], ["Ga", 0.6674, 0.8326, 0.5916], ["Ga", 0.4992, 0.0008, 0.5823], ["Ga", 0.6647, 0.3335, 0.5925], ["Ga", 0.8298, 0.6644, 0.5918], ["Ga", 0.8316, 0.1636, 0.5927], ["N", 0.1636, 0.6654, 0.5776], ["N", 0.3296, 0.9972, 0.5768], ["N", 0.1649, 0.1651, 0.5778], ["N", 0.3334, 0.502, 0.5782], ["N", 0.5016, 0.8337, 0.5768], ["N", 0.499, 0.3322, 0.5777], ["N", 0.6642, 0.6652, 0.578], ["N", 0.8319, 0.9989, 0.5777], ["N", 0.6674, 0.169, 0.5775], ["N", 0.8307, 0.4994, 0.5778], ["N", 0.9966, 0.8328, 0.5783], ["N", 0.9966, 0.3325, 0.5775], ["Ga", 0.1659, 0.6664, 0.5367], ["Ga", 0.3307, 0.9994, 0.5354], ["Ga", 0.166, 0.1642, 0.5359], ["Ga", 0.3356, 0.5019, 0.5359], ["Ga", 0.5009, 0.8318, 0.5354], ["Ga", 0.5005, 0.3334, 0.5368], ["Ga", 0.667, 0.6665, 0.5368], ["Ga", 0.8332, 0.9998, 0.5368], ["Ga", 0.6692, 0.1696, 0.5358], ["Ga", 0.8329, 0.5004, 0.5368], ["Ga", 0.9989, 0.8328, 0.5369], ["Ga", 0.9977, 0.3336, 0.5358], ["N", 0.0, 0.5, 0.5231], ["N", 0.1667, 0.8333, 0.5231], ["N", 0.0, 0.0, 0.5231], ["N", 0.1667, 0.3333, 0.5231], ["N", 0.3333, 0.6667, 0.5231], ["N", 0.3333, 0.1667, 0.5231], ["N", 0.5, 0.5, 0.5231], ["N", 0.6667, 0.8333, 0.5231], ["N", 0.5, 0.0, 0.5231], ["N", 0.6667, 0.3333, 0.5231], ["N", 0.8333, 0.6667, 0.5231], ["N", 0.8333, 0.1667, 0.5231], ["Ga", 0.0, 0.5, 0.4819], ["Ga", 0.1667, 0.8333, 0.4819], ["Ga", 0.0, 0.0, 0.4819], ["Ga", 0.1667, 0.3333, 0.4819], ["Ga", 0.3333, 0.6667, 0.4819], ["Ga", 0.3333, 0.1667, 0.4819], ["Ga", 0.5, 0.5, 0.4819], ["Ga", 0.6667, 0.8333, 0.4819], ["Ga", 0.5, 0.0, 0.4819], ["Ga", 0.6667, 0.3333, 0.4819], ["Ga", 0.8333, 0.6667, 0.4819], ["Ga", 0.8333, 0.1667, 0.4819], ["N", 0.1667, 0.6667, 0.4684], ["N", 0.3333, 1.0, 0.4684], ["N", 0.1667, 0.1667, 0.4684], ["N", 0.3333, 0.5, 0.4684], ["N", 0.5, 0.8333, 0.4684], ["N", 0.5, 0.3333, 0.4684], ["N", 0.6667, 0.6667, 0.4684], ["N", 0.8333, 1.0, 0.4684], ["N", 0.6667, 0.1667, 0.4684], ["N", 0.8333, 0.5, 0.4684], ["N", 0.0, 0.8333, 0.4684], ["N", 1.0, 0.3333, 0.4684], ["Ga", 0.1667, 0.6667, 0.4271], ["Ga", 0.3333, 1.0, 0.4271], ["Ga", 0.1667, 0.1667, 0.4271], ["Ga", 0.3333, 0.5, 0.4271], ["Ga", 0.5, 0.8333, 0.4271], ["Ga", 0.5, 0.3333, 0.4271], ["Ga", 0.6667, 0.6667, 0.4271], ["Ga", 0.8333, 1.0, 0.4271], ["Ga", 0.6667, 0.1667, 0.4271], ["Ga", 0.8333, 0.5, 0.4271], ["Ga", 0.0, 0.8333, 0.4271], ["Ga", 1.0, 0.3333, 0.4271], ["N", 0.0, 0.5, 0.4136], ["N", 0.1667, 0.8333, 0.4136], ["N", 0.0, 0.0, 0.4136], ["N", 0.1667, 0.3333, 0.4136], ["N", 0.3333, 0.6667, 0.4136], ["N", 0.3333, 0.1667, 0.4136], ["N", 0.5, 0.5, 0.4136], ["N", 0.6667, 0.8333, 0.4136], ["N", 0.5, 0.0, 0.4136], ["N", 0.6667, 0.3333, 0.4136], ["N", 0.8333, 0.6667, 0.4136], ["N", 0.8333, 0.1667, 0.4136], ["Ga", 0.0, 0.5, 0.3724], ["Ga", 0.1667, 0.8333, 0.3724], ["Ga", 0.0, 0.0, 0.3724], ["Ga", 0.1667, 0.3333, 0.3724], ["Ga", 0.3333, 0.6667, 0.3724], ["Ga", 0.3333, 0.1667, 0.3724], ["Ga", 0.5, 0.5, 0.3724], ["Ga", 0.6667, 0.8333, 0.3724], ["Ga", 0.5, 0.0, 0.3724], ["Ga", 0.6667, 0.3333, 0.3724], ["Ga", 0.8333, 0.6667, 0.3724], ["Ga", 0.8333, 0.1667, 0.3724], ["N", 0.1667, 0.6667, 0.3589], ["N", 0.3333, 1.0, 0.3589], ["N", 0.1667, 0.1667, 0.3589], ["N", 0.3333, 0.5, 0.3589], ["N", 0.5, 0.8333, 0.3589], ["N", 0.5, 0.3333, 0.3589], ["N", 0.6667, 0.6667, 0.3589], ["N", 0.8333, 1.0, 0.3589], ["N", 0.6667, 0.1667, 0.3589], ["N", 0.8333, 0.5, 0.3589], ["N", 0.0, 0.8333, 0.3589], ["N", 1.0, 0.3333, 0.3589], ["H", 0.3333, 1.0, 0.3374], ["H", 0.1667, 0.1667, 0.3374], ["H", 0.3333, 0.5, 0.3374], ["H", 0.5, 0.8333, 0.3374], ["H", 0.6667, 0.6667, 0.3374], ["H", 0.6667, 0.1667, 0.3374], ["H", 0.8333, 0.5, 0.3374], ["H", 0.0, 0.8333, 0.3374], ["H", 1.0, 0.3333, 0.3374], ["Ga", 0.9972, 0.503, 0.9985], ["Ga", 0.1685, 0.8376, 0.0056], ["Ga", 0.0051, 0.0048, 0.0049], ["Ga", 0.1605, 0.3318, 0.9972], ["Ga", 0.3341, 0.6676, 0.002], ["Ga", 0.3218, 0.1628, 0.9976], ["Ga", 0.4962, 0.4996, 0.0071], ["Ga", 0.6661, 0.8316, 0.9943], ["Ga", 0.4998, 0.9939, 0.9997], ["Ga", 0.6583, 0.3331, 0.9972], ["Ga", 0.8239, 0.6594, 0.9943], ["Ga", 0.8346, 0.17, 0.0059], ["N", 0.1648, 0.6682, 0.0139], ["N", 0.3368, 0.0022, 0.0141], ["N", 0.1648, 0.1715, 0.0151], ["N", 0.3273, 0.4966, 0.0142], ["N", 0.5045, 0.8328, 0.0138], ["N", 0.4918, 0.3286, 0.0133], ["N", 0.6661, 0.668, 0.0126], ["N", 0.8331, 0.9997, 0.0123], ["N", 0.6643, 0.1674, 0.0121], ["N", 0.8269, 0.4973, 0.0118], ["N", 0.9953, 0.8307, 0.0119], ["N", 0.9981, 0.3386, 0.014], ["Ga", 0.1661, 0.6655, 0.0555], ["Ga", 0.3352, 0.0017, 0.0553], ["Ga", 0.1682, 0.1689, 0.0555], ["Ga", 0.3313, 0.499, 0.0556], ["Ga", 0.5015, 0.8335, 0.0545], ["Ga", 0.4991, 0.3311, 0.0549], ["Ga", 0.6687, 0.669, 0.0543], ["Ga", 0.8317, 0.9983, 0.0552], ["Ga", 0.665, 0.1673, 0.0547], ["Ga", 0.8322, 0.4995, 0.0533], ["Ga", 0.9979, 0.8314, 0.0552], ["Ga", 0.0018, 0.3357, 0.0551], ["N", 0.0, 0.5, 0.0682], ["N", 0.1667, 0.8333, 0.0682], ["N", 0.0, 0.0, 0.0682], ["N", 0.1667, 0.3333, 0.0682], ["N", 0.3333, 0.6667, 0.0682], ["N", 0.3333, 0.1667, 0.0682], ["N", 0.5, 0.5, 0.0682], ["N", 0.6667, 0.8333, 0.0682], ["N", 0.5, 0.0, 0.0682], ["N", 0.6667, 0.3333, 0.0682], ["N", 0.8333, 0.6667, 0.0682], ["N", 0.8333, 0.1667, 0.0682], ["Ga", 0.0, 0.5, 0.1095], ["Ga", 0.1667, 0.8333, 0.1095], ["Ga", 0.0, 0.0, 0.1095], ["Ga", 0.1667, 0.3333, 0.1095], ["Ga", 0.3333, 0.6667, 0.1095], ["Ga", 0.3333, 0.1667, 0.1095], ["Ga", 0.5, 0.5, 0.1095], ["Ga", 0.6667, 0.8333, 0.1095], ["Ga", 0.5, 0.0, 0.1095], ["Ga", 0.6667, 0.3333, 0.1095], ["Ga", 0.8333, 0.6667, 0.1095], ["Ga", 0.8333, 0.1667, 0.1095], ["N", 0.1667, 0.6667, 0.123], ["N", 0.3333, 1.0, 0.123], ["N", 0.1667, 0.1667, 0.123], ["N", 0.3333, 0.5, 0.123], ["N", 0.5, 0.8333, 0.123], ["N", 0.5, 0.3333, 0.123], ["N", 0.6667, 0.6667, 0.123], ["N", 0.8333, 1.0, 0.123], ["N", 0.6667, 0.1667, 0.123], ["N", 0.8333, 0.5, 0.123], ["N", 0.0, 0.8333, 0.123], ["N", 1.0, 0.3333, 0.123], ["Ga", 0.1667, 0.6667, 0.1642], ["Ga", 0.3333, 1.0, 0.1642], ["Ga", 0.1667, 0.1667, 0.1642], ["Ga", 0.3333, 0.5, 0.1642], ["Ga", 0.5, 0.8333, 0.1642], ["Ga", 0.5, 0.3333, 0.1642], ["Ga", 0.6667, 0.6667, 0.1642], ["Ga", 0.8333, 1.0, 0.1642], ["Ga", 0.6667, 0.1667, 0.1642], ["Ga", 0.8333, 0.5, 0.1642], ["Ga", 0.0, 0.8333, 0.1642], ["Ga", 1.0, 0.3333, 0.1642], ["N", 0.0, 0.5, 0.1777], ["N", 0.1667, 0.8333, 0.1777], ["N", 0.0, 0.0, 0.1777], ["N", 0.1667, 0.3333, 0.1777], ["N", 0.3333, 0.6667, 0.1777], ["N", 0.3333, 0.1667, 0.1777], ["N", 0.5, 0.5, 0.1777], ["N", 0.6667, 0.8333, 0.1777], ["N", 0.5, 0.0, 0.1777], ["N", 0.6667, 0.3333, 0.1777], ["N", 0.8333, 0.6667, 0.1777], ["N", 0.8333, 0.1667, 0.1777], ["Ga", 0.0, 0.5, 0.219], ["Ga", 0.1667, 0.8333, 0.219], ["Ga", 0.0, 0.0, 0.219], ["Ga", 0.1667, 0.3333, 0.219], ["Ga", 0.3333, 0.6667, 0.219], ["Ga", 0.3333, 0.1667, 0.219], ["Ga", 0.5, 0.5, 0.219], ["Ga", 0.6667, 0.8333, 0.219], ["Ga", 0.5, 0.0, 0.219], ["Ga", 0.6667, 0.3333, 0.219], ["Ga", 0.8333, 0.6667, 0.219], ["Ga", 0.8333, 0.1667, 0.219], ["N", 0.1667, 0.6667, 0.2324], ["N", 0.3333, 1.0, 0.2324], ["N", 0.1667, 0.1667, 0.2324], ["N", 0.3333, 0.5, 0.2324], ["N", 0.5, 0.8333, 0.2324], ["N", 0.5, 0.3333, 0.2324], ["N", 0.6667, 0.6667, 0.2324], ["N", 0.8333, 1.0, 0.2324], ["N", 0.6667, 0.1667, 0.2324], ["N", 0.8333, 0.5, 0.2324], ["N", 0.0, 0.8333, 0.2324], ["N", 1.0, 0.3333, 0.2324], ["H", 0.3333, 1.0, 0.2539], ["H", 0.1667, 0.1667, 0.2539], ["H", 0.3333, 0.5, 0.2539], ["H", 0.5, 0.8333, 0.2539], ["H", 0.6667, 0.6667, 0.2539], ["H", 0.6667, 0.1667, 0.2539], ["H", 0.8333, 0.5, 0.2539], ["H", 0.0, 0.8333, 0.2539], ["H", 1.0, 0.3333, 0.2539], ["O", 0.3273, 0.3245, 0.7369], ["Tm", 0.4243, 0.5306, 0.8894], ["O", 0.4503, 0.3192, 0.7954], ["Sc", 0.8277, 0.3248, 0.654], ["N", 0.1377, 0.1782, 0.7888], ["N", 0.2623, 0.1079, 0.9611], ["Tm", 0.4962, 0.0466, 0.7125], ["Sc", 0.9307, 0.5934, 0.9308], ["N", 0.6132, 0.6528, 0.7924], ["Sc", 0.665, 0.8102, 0.7171], ["Tm", 0.3132, 0.6626, 0.7141], ["N", 0.8161, 0.6514, 0.9555], ["Sc", 0.0434, 0.439, 0.8746], ["Sc", 0.7964, 0.6195, 0.8772], ["N", 0.3756, 0.6912, 0.9045], ["O", 0.316, 0.8509, 0.7273], ["O", 0.7575, 0.7004, 0.8429], ["Sc", 0.5996, 0.4296, 0.9274], ["Tm", 0.0212, 0.1417, 0.8744], ["Sc", 0.2925, 0.9108, 0.7647], ["N", 0.214, 0.1568, 0.8515], ["O", 0.911, 0.0255, 0.8368], ["Tm", 0.8657, 0.6691, 0.7665], ["Sc", 0.2879, 0.1695, 0.7623], ["O", 0.3992, 0.3925, 0.9224], ["Sc", 0.0963, 0.0259, 0.8185], ["O", 0.6473, 0.6201, 0.902], ["N", 0.4109, 0.8449, 0.7905], ["O", 0.0079, 0.1901, 0.7361], ["Tm", 0.5105, 0.4934, 0.7562], ["O", 0.6756, 0.174, 0.7981], ["Tm", 0.4719, 0.1369, 0.809], ["O", 0.3375, 0.6622, 0.9639], ["Sc", 0.7723, 0.8373, 0.8141], ["O", 0.1062, 0.5735, 0.8432], ["O", 0.8177, 0.8141, 0.7378], ["O", 0.4828, 0.8258, 0.6806], ["O", 0.1574, 0.8282, 0.63], ["O", 0.33, 0.5193, 0.6863], ["O", 0.6746, 0.3407, 0.631], ["O", 0.5044, 0.4974, 0.6305], ["O", 0.0045, 0.6792, 0.7348], ["O", 0.1568, 0.3613, 0.8914], ["O", 0.0217, 0.5291, 0.9604], ["Tm", 0.6619, 0.9919, 0.6566], ["Tm", 0.4346, 0.1072, 0.9406], ["Sc", 0.301, 0.3338, 0.821], ["O", 0.6637, 0.6795, 0.6791], ["Tm", 0.8221, 0.8153, 0.9283], ["O", 0.76, 0.4592, 0.8481], ["Tm", 0.1869, 0.2093, 0.9332], ["O", 0.3149, 0.9576, 0.9091], ["Sc", 0.4423, 0.6759, 0.7846], ["N", 0.675, 0.8393, 0.9554], ["O", 0.7751, 0.4536, 0.9048], ["O", 0.6773, 0.4847, 0.7418], ["O", 0.4524, 0.4735, 0.8459], ["N", 0.8174, 0.3127, 0.7373], ["O", 0.8223, 0.9872, 0.6794], ["O", 0.3572, 0.7048, 0.6283], ["Sc", 0.6824, 0.323, 0.7619], ["Sc", 0.9974, 0.6542, 0.6547], ["O", 0.9458, 0.7429, 0.9022], ["O", 0.1525, 0.9841, 0.7438], ["Sc", 0.8372, 0.8276, 0.6571], ["O", 0.7764, 0.9964, 0.7884], ["N", 0.1315, 0.3226, 0.9594], ["O", 0.0071, 0.8391, 0.6759], ["O", 0.9705, 0.3429, 0.7991], ["Sc", 0.4904, 0.8088, 0.9408], ["O", 0.484, 0.667, 0.7406], ["Tm", 0.2213, 0.7668, 0.8207], ["O", 0.2512, 0.986, 0.8016], ["Tm", 0.3065, 0.8214, 0.658], ["O", 0.3277, 0.1429, 0.6286], ["N", 0.1466, 0.6773, 0.6843], ["O", 0.9841, 0.4947, 0.6301], ["Tm", 0.1846, 0.5129, 0.937], ["N", 0.8672, 0.2588, 0.8601], ["O", 0.8234, 0.6609, 0.6321], ["Sc", 0.9797, 0.153, 0.6575], ["O", 0.6671, 0.8287, 0.6307], ["O", 0.4916, 0.9752, 0.9611], ["O", 0.9377, 0.8622, 0.7933], ["O", 0.9916, 0.0383, 0.9123], ["O", 0.1501, 0.4809, 0.7342], ["Sc", 0.8265, 0.166, 0.7154], ["O", 0.5162, 0.2369, 0.9025], ["Sc", 0.9231, 0.4879, 0.8166], ["Tm", 0.4721, 0.64, 0.6551], ["Tm", 0.9701, 0.4957, 0.7143], ["O", 0.2908, 0.4786, 0.7907], ["O", 0.9745, 0.3034, 0.6833], ["Tm", 0.9567, 0.0035, 0.7588], ["O", 0.5213, 0.1583, 0.851], ["Sc", 0.2493, 0.7718, 0.8922], ["O", 0.1581, 0.1828, 0.6743], ["O", 0.2671, 0.884, 0.8568], ["O", 0.8382, 0.4927, 0.6776], ["O", 0.7618, 0.4784, 0.7931], ["N", 0.8298, 0.1625, 0.6315], ["Sc", 0.6936, 0.2911, 0.8739], ["O", 0.6051, 0.3105, 0.9598], ["O", 0.3121, 0.9922, 0.682], ["N", 0.4678, 0.1126, 0.7566], ["O", 0.0811, 0.5805, 0.9052], ["O", 0.9963, 0.0014, 0.6315], ["N", 0.6497, 0.982, 0.7298], ["Sc", 0.187, 0.035, 0.6556], ["Sc", 0.1038, 0.3467, 0.7702], ["Sc", 0.3464, 0.084, 0.8744], ["O", 0.0378, 0.6679, 0.7958], ["Sc", 0.6295, 0.5201, 0.8221], ["O", 0.6704, 0.1561, 0.6814], ["Tm", 0.1849, 0.3294, 0.7061], ["Sc", 0.1275, 0.8389, 0.7096], ["Tm", 0.6603, 0.4909, 0.6572], ["Sc", 0.8436, 0.1661, 0.8198], ["Sc", 0.6134, 0.0052, 0.7715]]}, "structure_after_r2scan": {"lattice_angstrom": [[9.567, 5.524, 0.0], [-9.567, 5.524, 0.0], [0.0, 0.0, 47.447]], "sites_fractional": [["Ga", 0.9966, 0.4972, 0.5925], ["Ga", 0.1625, 0.8293, 0.592], ["Ga", 0.9961, 0.9961, 0.5927], ["Ga", 0.1654, 0.3319, 0.584], ["Ga", 0.3308, 0.668, 0.5912], ["Ga", 0.335, 0.1652, 0.5925], ["Ga", 0.5002, 0.495, 0.5923], ["Ga", 0.6677, 0.8301, 0.5922], ["Ga", 0.499, 0.9993, 0.5831], ["Ga", 0.6653, 0.3318, 0.5928], ["Ga", 0.8296, 0.6618, 0.5926], ["Ga", 0.8318, 0.161, 0.5933], ["N", 0.1634, 0.6635, 0.5778], ["N", 0.3293, 0.9951, 0.5771], ["N", 0.1649, 0.1634, 0.5781], ["N", 0.3342, 0.5005, 0.5782], ["N", 0.5018, 0.8323, 0.5772], ["N", 0.499, 0.33, 0.5778], ["N", 0.6647, 0.6631, 0.5781], ["N", 0.8321, 0.9964, 0.5777], ["N", 0.6674, 0.167, 0.5776], ["N", 0.831, 0.4979, 0.5779], ["N", 0.9965, 0.8304, 0.5785], ["N", 0.9973, 0.3309, 0.5776], ["Ga", 0.1655, 0.6662, 0.537], ["Ga", 0.3307, 0.9991, 0.5359], ["Ga", 0.166, 0.164, 0.5364], ["Ga", 0.3357, 0.5017, 0.5363], ["Ga", 0.5011, 0.8318, 0.5359], ["Ga", 0.5005, 0.3332, 0.5372], ["Ga", 0.6673, 0.6664, 0.5372], ["Ga", 0.8333, 0.9995, 0.5372], ["Ga", 0.669, 0.1694, 0.5362], ["Ga", 0.8329, 0.5004, 0.5372], ["Ga", 0.9987, 0.8324, 0.5374], ["Ga", 0.9978, 0.3335, 0.5363], ["N", 0.0, 0.5, 0.5231], ["N", 0.1667, 0.8333, 0.5231], ["N", 0.0, 0.0, 0.5231], ["N", 0.1667, 0.3333, 0.5231], ["N", 0.3333, 0.6667, 0.5231], ["N", 0.3333, 0.1667, 0.5231], ["N", 0.5, 0.5, 0.5231], ["N", 0.6667, 0.8333, 0.5231], ["N", 0.5, 0.0, 0.5231], ["N", 0.6667, 0.3333, 0.5231], ["N", 0.8333, 0.6667, 0.5231], ["N", 0.8333, 0.1667, 0.5231], ["Ga", 0.0, 0.5, 0.4819], ["Ga", 0.1667, 0.8333, 0.4819], ["Ga", 0.0, 0.0, 0.4819], ["Ga", 0.1667, 0.3333, 0.4819], ["Ga", 0.3333, 0.6667, 0.4819], ["Ga", 0.3333, 0.1667, 0.4819], ["Ga", 0.5, 0.5, 0.4819], ["Ga", 0.6667, 0.8333, 0.4819], ["Ga", 0.5, 0.0, 0.4819], ["Ga", 0.6667, 0.3333, 0.4819], ["Ga", 0.8333, 0.6667, 0.4819], ["Ga", 0.8333, 0.1667, 0.4819], ["N", 0.1667, 0.6667, 0.4684], ["N", 0.3333, 1.0, 0.4684], ["N", 0.1667, 0.1667, 0.4684], ["N", 0.3333, 0.5, 0.4684], ["N", 0.5, 0.8333, 0.4684], ["N", 0.5, 0.3333, 0.4684], ["N", 0.6667, 0.6667, 0.4684], ["N", 0.8333, 1.0, 0.4684], ["N", 0.6667, 0.1667, 0.4684], ["N", 0.8333, 0.5, 0.4684], ["N", 0.0, 0.8333, 0.4684], ["N", 1.0, 0.3333, 0.4684], ["Ga", 0.1667, 0.6667, 0.4271], ["Ga", 0.3333, 1.0, 0.4271], ["Ga", 0.1667, 0.1667, 0.4271], ["Ga", 0.3333, 0.5, 0.4271], ["Ga", 0.5, 0.8333, 0.4271], ["Ga", 0.5, 0.3333, 0.4271], ["Ga", 0.6667, 0.6667, 0.4271], ["Ga", 0.8333, 1.0, 0.4271], ["Ga", 0.6667, 0.1667, 0.4271], ["Ga", 0.8333, 0.5, 0.4271], ["Ga", 0.0, 0.8333, 0.4271], ["Ga", 1.0, 0.3333, 0.4271], ["N", 0.0, 0.5, 0.4136], ["N", 0.1667, 0.8333, 0.4136], ["N", 0.0, 0.0, 0.4136], ["N", 0.1667, 0.3333, 0.4136], ["N", 0.3333, 0.6667, 0.4136], ["N", 0.3333, 0.1667, 0.4136], ["N", 0.5, 0.5, 0.4136], ["N", 0.6667, 0.8333, 0.4136], ["N", 0.5, 0.0, 0.4136], ["N", 0.6667, 0.3333, 0.4136], ["N", 0.8333, 0.6667, 0.4136], ["N", 0.8333, 0.1667, 0.4136], ["Ga", 0.0, 0.5, 0.3724], ["Ga", 0.1667, 0.8333, 0.3724], ["Ga", 0.0, 0.0, 0.3724], ["Ga", 0.1667, 0.3333, 0.3724], ["Ga", 0.3333, 0.6667, 0.3724], ["Ga", 0.3333, 0.1667, 0.3724], ["Ga", 0.5, 0.5, 0.3724], ["Ga", 0.6667, 0.8333, 0.3724], ["Ga", 0.5, 0.0, 0.3724], ["Ga", 0.6667, 0.3333, 0.3724], ["Ga", 0.8333, 0.6667, 0.3724], ["Ga", 0.8333, 0.1667, 0.3724], ["N", 0.1667, 0.6667, 0.3589], ["N", 0.3333, 1.0, 0.3589], ["N", 0.1667, 0.1667, 0.3589], ["N", 0.3333, 0.5, 0.3589], ["N", 0.5, 0.8333, 0.3589], ["N", 0.5, 0.3333, 0.3589], ["N", 0.6667, 0.6667, 0.3589], ["N", 0.8333, 1.0, 0.3589], ["N", 0.6667, 0.1667, 0.3589], ["N", 0.8333, 0.5, 0.3589], ["N", 0.0, 0.8333, 0.3589], ["N", 1.0, 0.3333, 0.3589], ["H", 0.3333, 1.0, 0.3374], ["H", 0.1667, 0.1667, 0.3374], ["H", 0.3333, 0.5, 0.3374], ["H", 0.5, 0.8333, 0.3374], ["H", 0.6667, 0.6667, 0.3374], ["H", 0.6667, 0.1667, 0.3374], ["H", 0.8333, 0.5, 0.3374], ["H", 0.0, 0.8333, 0.3374], ["H", 1.0, 0.3333, 0.3374], ["Ga", 0.9985, 0.5043, 0.999], ["Ga", 0.1719, 0.8425, 0.0038], ["Ga", 0.0308, 0.0134, 0.9972], ["Ga", 0.1617, 0.3337, 0.9987], ["Ga", 0.3368, 0.6702, 0.002], ["Ga", 0.3208, 0.1632, 0.0002], ["Ga", 0.4996, 0.5027, 0.0067], ["Ga", 0.6725, 0.8347, 0.9943], ["Ga", 0.504, 0.9955, 0.0001], ["Ga", 0.6582, 0.3315, 0.9977], ["Ga", 0.8314, 0.6651, 0.9955], ["Ga", 0.8422, 0.1698, 0.0042], ["N", 0.1678, 0.6719, 0.0137], ["N", 0.3419, 0.0048, 0.0145], ["N", 0.1683, 0.1772, 0.0165], ["N", 0.331, 0.5, 0.0143], ["N", 0.5079, 0.8344, 0.0139], ["N", 0.4933, 0.3308, 0.0138], ["N", 0.6692, 0.6696, 0.0129], ["N", 0.8458, 0.002, 0.0105], ["N", 0.6701, 0.1678, 0.0119], ["N", 0.8273, 0.4969, 0.0121], ["N", 0.0008, 0.8349, 0.0125], ["N", 0.9996, 0.3411, 0.0146], ["Ga", 0.1663, 0.6668, 0.0549], ["Ga", 0.3351, 0.0011, 0.0553], ["Ga", 0.1661, 0.1676, 0.0557], ["Ga", 0.3313, 0.4989, 0.0553], ["Ga", 0.5022, 0.8338, 0.0543], ["Ga", 0.4989, 0.3316, 0.055], ["Ga", 0.6692, 0.6695, 0.0542], ["Ga", 0.8353, 0.9985, 0.0533], ["Ga", 0.6666, 0.1672, 0.0542], ["Ga", 0.8323, 0.4998, 0.0533], ["Ga", 0.9987, 0.8334, 0.0541], ["Ga", 0.0009, 0.3353, 0.0551], ["N", 0.0, 0.5, 0.0682], ["N", 0.1667, 0.8333, 0.0682], ["N", 0.0, 0.0, 0.0682], ["N", 0.1667, 0.3333, 0.0682], ["N", 0.3333, 0.6667, 0.0682], ["N", 0.3333, 0.1667, 0.0682], ["N", 0.5, 0.5, 0.0682], ["N", 0.6667, 0.8333, 0.0682], ["N", 0.5, 0.0, 0.0682], ["N", 0.6667, 0.3333, 0.0682], ["N", 0.8333, 0.6667, 0.0682], ["N", 0.8333, 0.1667, 0.0682], ["Ga", 0.0, 0.5, 0.1095], ["Ga", 0.1667, 0.8333, 0.1095], ["Ga", 0.0, 0.0, 0.1095], ["Ga", 0.1667, 0.3333, 0.1095], ["Ga", 0.3333, 0.6667, 0.1095], ["Ga", 0.3333, 0.1667, 0.1095], ["Ga", 0.5, 0.5, 0.1095], ["Ga", 0.6667, 0.8333, 0.1095], ["Ga", 0.5, 0.0, 0.1095], ["Ga", 0.6667, 0.3333, 0.1095], ["Ga", 0.8333, 0.6667, 0.1095], ["Ga", 0.8333, 0.1667, 0.1095], ["N", 0.1667, 0.6667, 0.123], ["N", 0.3333, 1.0, 0.123], ["N", 0.1667, 0.1667, 0.123], ["N", 0.3333, 0.5, 0.123], ["N", 0.5, 0.8333, 0.123], ["N", 0.5, 0.3333, 0.123], ["N", 0.6667, 0.6667, 0.123], ["N", 0.8333, 1.0, 0.123], ["N", 0.6667, 0.1667, 0.123], ["N", 0.8333, 0.5, 0.123], ["N", 0.0, 0.8333, 0.123], ["N", 1.0, 0.3333, 0.123], ["Ga", 0.1667, 0.6667, 0.1642], ["Ga", 0.3333, 1.0, 0.1642], ["Ga", 0.1667, 0.1667, 0.1642], ["Ga", 0.3333, 0.5, 0.1642], ["Ga", 0.5, 0.8333, 0.1642], ["Ga", 0.5, 0.3333, 0.1642], ["Ga", 0.6667, 0.6667, 0.1642], ["Ga", 0.8333, 1.0, 0.1642], ["Ga", 0.6667, 0.1667, 0.1642], ["Ga", 0.8333, 0.5, 0.1642], ["Ga", 0.0, 0.8333, 0.1642], ["Ga", 1.0, 0.3333, 0.1642], ["N", 0.0, 0.5, 0.1777], ["N", 0.1667, 0.8333, 0.1777], ["N", 0.0, 0.0, 0.1777], ["N", 0.1667, 0.3333, 0.1777], ["N", 0.3333, 0.6667, 0.1777], ["N", 0.3333, 0.1667, 0.1777], ["N", 0.5, 0.5, 0.1777], ["N", 0.6667, 0.8333, 0.1777], ["N", 0.5, 0.0, 0.1777], ["N", 0.6667, 0.3333, 0.1777], ["N", 0.8333, 0.6667, 0.1777], ["N", 0.8333, 0.1667, 0.1777], ["Ga", 0.0, 0.5, 0.219], ["Ga", 0.1667, 0.8333, 0.219], ["Ga", 0.0, 0.0, 0.219], ["Ga", 0.1667, 0.3333, 0.219], ["Ga", 0.3333, 0.6667, 0.219], ["Ga", 0.3333, 0.1667, 0.219], ["Ga", 0.5, 0.5, 0.219], ["Ga", 0.6667, 0.8333, 0.219], ["Ga", 0.5, 0.0, 0.219], ["Ga", 0.6667, 0.3333, 0.219], ["Ga", 0.8333, 0.6667, 0.219], ["Ga", 0.8333, 0.1667, 0.219], ["N", 0.1667, 0.6667, 0.2324], ["N", 0.3333, 1.0, 0.2324], ["N", 0.1667, 0.1667, 0.2324], ["N", 0.3333, 0.5, 0.2324], ["N", 0.5, 0.8333, 0.2324], ["N", 0.5, 0.3333, 0.2324], ["N", 0.6667, 0.6667, 0.2324], ["N", 0.8333, 1.0, 0.2324], ["N", 0.6667, 0.1667, 0.2324], ["N", 0.8333, 0.5, 0.2324], ["N", 0.0, 0.8333, 0.2324], ["N", 1.0, 0.3333, 0.2324], ["H", 0.3333, 1.0, 0.2539], ["H", 0.1667, 0.1667, 0.2539], ["H", 0.3333, 0.5, 0.2539], ["H", 0.5, 0.8333, 0.2539], ["H", 0.6667, 0.6667, 0.2539], ["H", 0.6667, 0.1667, 0.2539], ["H", 0.8333, 0.5, 0.2539], ["H", 0.0, 0.8333, 0.2539], ["H", 1.0, 0.3333, 0.2539], ["O", 0.3148, 0.3135, 0.7391], ["Tm", 0.4152, 0.5146, 0.8905], ["O", 0.4496, 0.3083, 0.7965], ["Sc", 0.8239, 0.3161, 0.6548], ["N", 0.1355, 0.1721, 0.7905], ["N", 0.209, 0.0667, 0.9671], ["Tm", 0.4934, 0.0397, 0.7132], ["Sc", 0.9296, 0.5915, 0.9311], ["N", 0.612, 0.6467, 0.7938], ["Sc", 0.6601, 0.8009, 0.718], ["Tm", 0.3094, 0.6532, 0.7153], ["N", 0.8301, 0.6617, 0.957], ["Sc", 0.0418, 0.438, 0.8757], ["Sc", 0.7887, 0.6077, 0.878], ["N", 0.3765, 0.6878, 0.9046], ["O", 0.3124, 0.8431, 0.7278], ["O", 0.7525, 0.6927, 0.8444], ["Sc", 0.5882, 0.4075, 0.9271], ["Tm", 0.0152, 0.1383, 0.8748], ["Sc", 0.288, 0.9017, 0.7651], ["N", 0.2111, 0.15, 0.853], ["O", 0.9065, 0.0192, 0.8381], ["Tm", 0.8607, 0.6626, 0.7674], ["Sc", 0.2852, 0.1582, 0.7639], ["O", 0.386, 0.3692, 0.9244], ["Sc", 0.0919, 0.0183, 0.8197], ["O", 0.6359, 0.5992, 0.9039], ["N", 0.415, 0.8452, 0.7919], ["O", 0.0023, 0.1832, 0.7373], ["Tm", 0.5005, 0.483, 0.7578], ["O", 0.6754, 0.1688, 0.8], ["Tm", 0.4666, 0.1186, 0.8112], ["O", 0.3358, 0.6585, 0.9641], ["Sc", 0.7682, 0.8308, 0.8155], ["O", 0.1084, 0.5812, 0.8459], ["O", 0.8118, 0.806, 0.7392], ["O", 0.4783, 0.8142, 0.681], ["O", 0.1536, 0.8227, 0.6305], ["O", 0.3289, 0.5093, 0.6875], ["O", 0.6724, 0.335, 0.6311], ["O", 0.5014, 0.4904, 0.6305], ["O", 0.9983, 0.6709, 0.7352], ["O", 0.1544, 0.3596, 0.8942], ["O", 0.0195, 0.5258, 0.961], ["Tm", 0.6568, 0.9828, 0.6574], ["Tm", 0.4041, 0.0887, 0.9426], ["Sc", 0.3036, 0.326, 0.8216], ["O", 0.6603, 0.6705, 0.679], ["Tm", 0.8137, 0.8069, 0.928], ["O", 0.7682, 0.4559, 0.8494], ["Tm", 0.1692, 0.1974, 0.9345], ["O", 0.2983, 0.9438, 0.9104], ["Sc", 0.4444, 0.6738, 0.7856], ["N", 0.668, 0.835, 0.9555], ["O", 0.7716, 0.4421, 0.9063], ["O", 0.6714, 0.4776, 0.7439], ["O", 0.4519, 0.4626, 0.8477], ["N", 0.8032, 0.2978, 0.7378], ["O", 0.8189, 0.9793, 0.6797], ["O", 0.3524, 0.6958, 0.6286], ["Sc", 0.6747, 0.3144, 0.7636], ["Sc", 0.9935, 0.6468, 0.6554], ["O", 0.938, 0.7353, 0.9022], ["O", 0.1488, 0.974, 0.7449], ["Sc", 0.8334, 0.82, 0.6576], ["O", 0.776, 0.9918, 0.7892], ["N", 0.1182, 0.3124, 0.9612], ["O", 0.0028, 0.8318, 0.6763], ["O", 0.9766, 0.3412, 0.8005], ["Sc", 0.4855, 0.8066, 0.9406], ["O", 0.4807, 0.661, 0.7419], ["Tm", 0.222, 0.7673, 0.821], ["O", 0.2447, 0.9772, 0.8022], ["Tm", 0.3028, 0.8144, 0.6589], ["O", 0.3253, 0.1377, 0.6291], ["N", 0.141, 0.6686, 0.6849], ["O", 0.9816, 0.4882, 0.6304], ["Tm", 0.1795, 0.5068, 0.9378], ["N", 0.8702, 0.2539, 0.8616], ["O", 0.8199, 0.654, 0.6323], ["Sc", 0.9762, 0.1446, 0.658], ["O", 0.6639, 0.821, 0.6309], ["O", 0.4789, 0.9697, 0.9617], ["O", 0.9332, 0.8549, 0.7948], ["O", 0.9802, 0.0332, 0.9132], ["O", 0.144, 0.4724, 0.7347], ["Sc", 0.8225, 0.1572, 0.7162], ["O", 0.5078, 0.2187, 0.9055], ["Sc", 0.9256, 0.4858, 0.817], ["Tm", 0.4673, 0.6316, 0.656], ["Tm", 0.9618, 0.4857, 0.7156], ["O", 0.297, 0.4732, 0.7913], ["O", 0.9697, 0.2936, 0.6838], ["Tm", 0.9496, 0.9958, 0.76], ["O", 0.5234, 0.1698, 0.8526], ["Sc", 0.2494, 0.7648, 0.8909], ["O", 0.1512, 0.1705, 0.6751], ["O", 0.2898, 0.8939, 0.8566], ["O", 0.8344, 0.485, 0.6779], ["O", 0.7625, 0.4733, 0.7945], ["N", 0.8276, 0.1554, 0.6318], ["Sc", 0.6991, 0.2857, 0.8745], ["O", 0.5833, 0.2953, 0.9618], ["O", 0.3062, 0.9845, 0.6828], ["N", 0.4643, 0.1032, 0.7578], ["O", 0.0816, 0.5794, 0.9063], ["O", 0.9931, 0.9941, 0.6316], ["N", 0.6468, 0.9732, 0.7303], ["Sc", 0.1825, 0.0252, 0.6561], ["Sc", 0.1084, 0.3402, 0.7714], ["Sc", 0.3459, 0.0831, 0.8755], ["O", 0.0387, 0.6636, 0.7959], ["Sc", 0.6294, 0.5122, 0.8229], ["O", 0.6666, 0.1503, 0.6811], ["Tm", 0.178, 0.3183, 0.7072], ["Sc", 0.1224, 0.8321, 0.7106], ["Tm", 0.6555, 0.482, 0.658], ["Sc", 0.844, 0.1619, 0.8198], ["Sc", 0.6144, 0.0033, 0.7721]]}, "definitions": "The barrier for holes is the channel's valence edge less the insulator's, and that for electrons is the insulator's conduction edge less the channel's. By our own rule, the glass's valence edge passes over one filled level for every 20 anions, which in oxides usually puts it 0.2 to 0.7 eV under the highest, and with nitrogen can put it further. Its conduction edge passes over up to as many empty levels that are spread over fewer than ten atoms.", "run_times": ["r²SCAN and HSE06 on the channel's crystal in our DFT code (4 atoms): 11 s on 16 vCPUs (Intel Xeon).", "melt, quench and vibrations of the glass with PET-MAD, 6 runs (106 atoms): 1,634 to 2,168 s each on 4 vCPUs (AMD EPYC).", "r²SCAN relaxation of the glass in our DFT code, 6 runs (106 atoms): 230 to 506 s each on 16 vCPUs (Intel Xeon).", "levels of the glass in our DFT code, once with HSE06 and twice with dielectric-dependent PBE0, 6 runs (106 atoms): 268 to 772 s each on 16 vCPUs (AMD EPYC, Intel Xeon).", "melt and quench of the insulator on the channel with PET-MAD, 10 runs (287 atoms): 569 to 1,670 s each on 16 vCPUs (AMD EPYC, Intel Xeon).", "r²SCAN relaxation of the stack in our DFT code, 10 runs (377 atoms): 504 to 1,562 s each on 16 vCPUs (Intel Xeon)."]}